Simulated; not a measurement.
{"formula": "GaSbO3", "space_group": "R-3", "property": "relaxed structure and formation energy", "method": {"name": "r²SCAN+rVV10", "program": "dft", "known_error": "On layered crystals in our tests, it missed measured formation enthalpies by 0.08 eV per atom and volumes by 1.9% on average. Its competing phases and elements may have used any of our builds. Put on one zero, their energies agreed within 0.13 meV per atom in nine of ten, but about one magnetic run in fifty ended in another state."}, "notes": ["The values with spin–orbit coupling rest on a further run, with no atom moved. All the others leave it out.", "The hull is built from a list of measured and predicted phases of these elements, in the same method. Most of those were relaxed by a learned potential and then loosely by DFT, which in a few left the potential's cell as it was.", "The formation energy is relative to α-Ga, rhombohedral Sb and O₂ molecules.", "The gap in r²SCAN+rVV10 is typically 20 to 30% too narrow, by our tests."], "values": {"formation_energy_eV_per_atom": -1.775, "energy_above_hull_meV_per_atom": 23, "cohesive_energy_eV_per_atom": 4.65, "band_gap_eV": 3.28, "gap_is_direct": false, "least_direct_gap_eV": 3.62, "density_g_per_cm3": 5.43, "volume_Å3_per_atom": 14.65, "magnetic_order": "none", "formation_energy_with_spin_orbit_eV_per_atom": -1.769, "band_gap_with_spin_orbit_eV": 3.28, "least_direct_gap_with_spin_orbit_eV": 3.61, "dimensions_of_bonding": 2, "is_polar": false, "nearest_neighbours_Å": {"Ga–O": 1.97, "Sb–O": 1.98}, "neighbours": {"Ga": "6 O at 1.97 Å [GaO₆ octahedron, angles 85 to 92°]", "Sb": "3 O at 1.98 Å [SbO₃ trigonal pyramid]", "O": "2 Ga at 1.97 Å and 1 Sb at 1.98 Å"}, "shortest_distances_of_other_pairs_Å": {"Ga–Ga": 2.89, "Ga–Sb": 3.53, "Sb–Sb": 3.94}, "lowest_mixture_of_other_formulas": [{"formula": "Ga2O3", "space_group": "C2/m", "share_of_atoms": 0.5, "formation_energy_eV_per_atom": -2.147, "structure_is_from": "the Materials Project"}, {"formula": "Sb2O3", "space_group": "Pccn", "share_of_atoms": 0.5, "formation_energy_eV_per_atom": -1.449, "structure_is_from": "the Materials Project"}], "energy_above_that_mixture_meV_per_atom": 23}, "structure": {"cell": {"a": 5.007, "c": 20.246}, "sites": [["Ga", "6c", 0, 0, 0.1667], ["Sb", "6c", 0, 0, 0.3995], ["O", "18f", 0.0004, 0.3464, 0.5537]], "relaxed_in": "r²SCAN+rVV10", "before_relaxation": {"source": "a calculated one from the Open Quantum Materials Database", "space_group": "R-3", "cell": {"a": 5.107, "c": 17.939}, "sites": [["Ga", "6c", 0, 0, 0.166], ["Sb", "6c", 0, 0, 0.3877], ["O", "18f", 0.0002, 0.3489, 0.5607]]}}, "notes_on_the_results": {"notes": ["DFT reaches this structure both by itself and after a learned potential has taken the relaxation's first steps. No distortion of lower symmetry was looked for, except any that an order of spins or orbitals brings, so the crystal may be unstable against one.", "Through its 6 O, Ga shares edges with 3 Ga, and corners with 6 Sb. Through its 3 O, Sb shares corners with 6 Ga.", "The strongest bonds, judged by their lengths, form layers, and the shortest contact between those is Sb–Sb at 3.94 Å.", "The Sb₂O₃ in the mixture lies 4 meV per atom below its usual form, which is in space group Fd-3m (COD 9007609).", "Another structure of this formula, one built by analogy with a form of BiGaO₃, in space group Pcca, lies 39 meV per atom above the crystal.", "No moments survive from a start with parallel spins.", "The band gap is indirect, from Γ to a point near k = (0.33, 0.28, 0.42). The least direct gap lies at a point near k = (0.3, 0.28, 0.66). Here k is in the reciprocal axes of the conventional cell."]}, "run_times": {"relaxation_and_ground_state": ["The learned potential PET-MAD, first guess at the structure, which DFT may not use (10 atoms): 10 s on 4 vCPUs (AMD EPYC).", "r²SCAN+rVV10 single point, 3 runs (10 atoms): from 5 s (49 k-points) to 10 s (81 k-points, spin-polarised) on 4 vCPUs (AMD EPYC), summing to 24 s.", "r²SCAN+rVV10 relaxation, 3 runs (10 atoms): from 7 s (49 k-points, 2 steps) to 16 s (81 k-points, 7 steps) on 4 vCPUs (AMD EPYC), summing to 38 s.", "r²SCAN+rVV10 relaxation (10 atoms, 320 k-points, 2 steps): 9 s on 16 vCPUs (AMD EPYC).", "r²SCAN+rVV10 single point with band energies, 4 runs (10 atoms, 81 k-points): from 6 s (bands at 15 k-points) to 12 s (bands at 33 k-points) on 4 vCPUs (AMD EPYC), summing to 37 s.", "r²SCAN+rVV10+SOC single point with band energies (10 atoms, 49 k-points, bands at 12 k-points): 9 s on 16 vCPUs (AMD EPYC).", "Together these used 12 vCPU-minutes."]}}